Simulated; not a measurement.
{"formula": "Na2Se3", "space_group": "Pnma", "property": "spin–orbit splittings at the band edges", "method": {"name": "r²SCAN with spin–orbit coupling", "program": "dft", "known_error": "In our tests on 11 semiconductors with no atom heavier than tellurium, r²SCAN's split-off energies were typically 5% under the measured ones (in Carrier and Wei, arXiv:cond-mat/0403409), while its gaps are usually too narrow, and its spin splittings have had only one test against measurement (Sakano et al., arXiv:1205.3005)."}, "notes": ["The bands, and so the gap, were made self-consistent with spin–orbit coupling, with no atom moved.", "The crystal has an inversion, which with time reversal keeps every level twofold, so no band's spins are split.", "Coordinates of k are in the reciprocal axes of the conventional cell."], "caution": "The crystal's structure or ground state is in some doubt; see the notes after the results.", "values": {"r²SCAN_gap_without_the_coupling_eV": 0.8, "r²SCAN_gap_with_the_coupling_eV": 0.79, "valence_top_at": "near k = (0.25, 0, 0)", "conduction_bottom_at": "near k = (0, 0, 0.21)", "valence_spin_splitting_meV": 0, "valence_spin_splitting_coefficient_α_eV_Å": 0, "conduction_spin_splitting_meV": 0, "conduction_spin_splitting_coefficient_α_eV_Å": 0}, "structure": {"cell": {"a": 14.012, "b": 8.409, "c": 4.204}, "sites": [["Na", "8d", 0.1216, 0.0265, 0.2003], ["Se", "4c", 0.0204, 0.25, 0.647], ["Se", "4c", 0.2455, 0.25, 0.843], ["Se", "4c", 0.3813, 0.25, 0.197]], "relaxed_in": "r²SCAN", "starting_structure": "a guess, made by putting other elements into another crystal's structure, and relaxing or resizing it with learned potentials"}, "ground_state": {"method": "r²SCAN", "program": "dft", "energy_above_hull_meV_per_atom": 0, "magnetic_order": "none"}, "notes_on_the_results": {"notes": ["Without the coupling, neither edge is a threefold level that lies clear of the other bands, so no split-off energy is given.", "The remaining notes are on the crystal's structure and ground state.", "Learned potentials relaxed some other structures of this formula and put them higher, and DFT didn't calculate them, so one may still be lower.", "At its size, the gap in r²SCAN is typically 20 to 40% too narrow, by our tests, and can be under half the real one."]}, "run_times": {"this_property": ["r²SCAN+SOC single point with band energies (20 atoms, 36 k-points, with a search for the band edges over many further k-points): 81 s on 16 vCPUs (Intel Xeon)."]}}